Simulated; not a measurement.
{"formula": "AgScTiS4", "space_group": "Imma", "property": "band gap under pressure", "method": {"name": "r²SCAN, from cells of slightly less and more volume with the shape and atoms relaxed, at 0 K", "program": "dft", "known_error": "In our tests of r²SCAN on nine mostly stiff crystals without moments, the gap's dE/d ln V was on average 1.0 eV from the measured one and its dE/dP 7 meV per GPa, though a soft crystal's error per GPa can be many times that."}, "notes": ["The remaining notes are on the crystal's structure and ground state.", "r²SCAN puts Cu's and Ag's filled d levels too high, so such a compound's gap is typically 0.6 to 1.1 eV too narrow, and can close."], "structure": {"cell": {"a": 7.278, "b": 7.552, "c": 10.517}, "sites": [["Ag", "4e", 0, 0.25, 0.6302], ["Sc", "4a", 0, 0, 0], ["Ti", "4c", 0.25, 0.25, 0.25], ["S", "8h", 0, 0.0295, 0.2458], ["S", "8i", 0.2368, 0.25, 0.0192]], "relaxed_in": "r²SCAN", "starting_structure": "a calculated one from the Alexandria database"}, "values": {"gap_slope_with_pressure_meV_per_GPa": -27.8, "gap_slope_with_log_volume_eV": 2.2, "least_direct_gap_slope_with_log_volume_eV": 2.2, "hydrostatic_bulk_modulus_GPa": 79.0}, "ground_state": {"method": "r²SCAN", "program": "dft", "energy_above_hull_meV_per_atom": 0, "band_gap_eV": 0.08, "magnetic_order": "none"}, "notes_on_the_results": {"notes": ["With 1% less and more volume (steps of 0.01 in ln V), and the shape and atoms relaxed, the pressure changes by +0.81 and −0.77 GPa, which is a bulk modulus of 79.0 GPa. Each 1% of volume changes a by 0.36%, b by 0.29% and c by 0.36%.", "The r²SCAN gap changes by −23 meV when squeezed and by +21 meV when stretched, so dE/d ln V is 2.20 eV and dE/dP is −27.8 meV per GPa.", "The gap stays direct, so the least direct gap has nearly the same slope."]}, "run_times": {"this_property": ["r²SCAN relaxation in a fixed cell, 6 runs (14 atoms, 300 k-points): from 14 s (1 step) to 31 s (4 steps) on 16 vCPUs (AMD EPYC), summing to 2.2 min.", "r²SCAN single point with band energies, 3 runs (14 atoms): from 10 s (72 k-points, bands at 91 k-points) to 26 s (192 k-points, bands at 153 k-points) on 16 vCPUs (AMD EPYC), summing to 56 s.", "Together these used 51 vCPU-minutes."]}}